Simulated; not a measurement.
{"material": "amorphous In₅₃Sn₄₇ oxide", "family": "amorphous oxide semiconductors", "design": {"base": "In", "second": "Sn", "second_percent": 47, "third": null, "third_percent": 0, "fourth": null, "fourth_percent": 0}, "nominal_atomic_percent": {"In": 19.38, "O": 63.44, "Sn": 17.18}, "method": "One cell of this glass, which learned potentials quenched from the melt and DFT then relaxed. One cell's values scatter about the glass's. Springs kept the hot anions from pairing. So fast a quench leaves more disorder than a real glass has, and the composition may really crystallise or unmix. VASP then calculated the cells in r²SCAN+rVV10 at one k-point, without spin. A cell counts as relaxed if no force is over 0.15 eV/Å. A learned potential proposes how the ions follow a strain or a field, and directions in which it slides are pinned. That can leave one cell's modulus a fifth too high. The moduli are Voigt's averages, an upper bound. Neighbours are counted within 1.32 times the cation's usual distance to its three nearest anions, and their means are over the cations. The mean bond length averages each kind of bond's median. The formation energy is from the elements' crystals and molecules, whose runs had their own cutoff and k-meshes, with no correction. The electrons' responses are plain r²SCAN's. ε∞ is from our DFT code, by perturbation theory on a 3×3×3 mesh, with the cells as VASP had relaxed them. The ions' part of κ is VASP's, with Born charges from a finite field at one k-point. The spectrum is VASP's, of independent electrons on a 3×3×3 mesh, with the empty bands raised by HSE06's shift. Tauc's line is fitted where α is 30,000 to 200,000 per cm, and no gap is given where it ends well below the cells' lowest transitions. The index is at 633 nm, from our DFT code's ε∞, with that spectrum's dispersion.", "check_against_measurements": {"summary": "Against measurements on dense films and bulk glasses of oxides and oxynitrides, this method's mean error, and its root-mean-square error in a change, were: density 1% low and 5% (45 cases); Young's modulus 18% low and 21% (29 cases); index 1% high and 3% (34 cases); dielectric constant κ 3% low and 37% (76 cases); Tauc gap 13% low and 23% (31 cases, and 1 with no value). Over amorphous materials of all sorts, they were 1% high and 2% for 50 bond lengths, and 1% high and 13% for 53 coordination numbers. No formation energy or thermal conductivity was compared. Those cases had ε∞ from VASP's finite field at one k-point, so the index and κ with our DFT code's ε∞ haven't been compared with measurements.", "properties": {"density": {"bar": "met", "least_change_taken_as_resolved": "12%"}, "Young's modulus": {"bar": "missed, with an error in a change of 21% (23% among films), against a bar of 11% and 64% for predicting no change", "least_change_taken_as_resolved": "26%"}, "refractive index": {"bar": "missed, with an error in a change of 4.1% among films, against a bar of 3.5% and 19% for predicting no change", "least_change_taken_as_resolved": "7%"}, "dielectric constant κ": {"bar": "missed, with an error in a change of 37% (45% among films), against a bar of 15% and 90% for predicting no change", "least_change_taken_as_resolved": "57%"}, "mean bond length": {"bar": "missed, with an error in a change of 2.7% among films, against a bar of 2% and 22% for predicting no change", "least_change_taken_as_resolved": "4%"}, "mean coordination number": {"bar": "missed, with an error in a change of 13% (15% among films), against a bar of 10% and 69% for predicting no change", "least_change_taken_as_resolved": "17%"}}}, "atoms_in_the_cell": {"In": 20, "O": 64, "Sn": 17}, "density_g_per_cm3": 6.571, "youngs_modulus_gpa": 108.49, "mean_coordination": 5.649, "mean_bond_length_angstrom": 2.106, "formation_energy_ev_per_atom": -1.77, "static_dielectric_constant": 15.38, "refractive_index": 2.131, "bulk_modulus_gpa": 112.243, "shear_modulus_gpa": 40.514, "electronic_dielectric_constant": 4.292, "hse06_gap_between_levels_at_gamma_ev": 2.381, "failures": [], "structure_from_the_learned_potential": {"cubic_cell_side_angstrom": 11.069, "positions_angstrom": {"In": [[1.277, 7.212, 3.969], [5.007, 0.668, 7.493], [10.818, 6.34, 9.52], [5.636, 11.014, 11.015], [2.716, 7.39, 0.807], [1.404, 0.931, 7.136], [5.715, 5.68, 0.532], [4.288, 9.232, 5.256], [6.823, 6.26, 4.692], [7.941, 8.398, 10.269], [1.503, 2.874, 9.743], [1.498, 8.163, 7.175], [0.015, 9.03, 0.714], [2.663, 10.267, 9.566], [6.605, 8.903, 2.401], [7.701, 2.838, 2.175], [3.456, 4.708, 3.589], [8.626, 6.218, 1.588], [7.295, 5.371, 8.216], [7.827, 0.438, 4.727]], "O": [[8.65, 2.24, 0.387], [7.984, 4.222, 3.907], [3.432, 3.501, 10.481], [4.239, 6.801, 10.63], [8.091, 9.527, 8.361], [7.544, 10.01, 0.536], [8.743, 9.801, 5.698], [8.041, 7.261, 6.164], [7.936, 1.995, 6.128], [1.247, 2.506, 0.849], [5.387, 4.794, 4.294], [2.733, 8.36, 2.67], [9.317, 5.767, 8.162], [8.199, 10.113, 3.175], [7.195, 0.704, 9.783], [10.826, 8.306, 2.652], [0.343, 2.819, 7.995], [1.772, 0.39, 3.197], [3.703, 0.758, 0.783], [0.952, 7.395, 10.852], [5.269, 8.341, 6.987], [7.373, 4.618, 1.148], [10.409, 0.554, 6.638], [1.059, 10.1, 8.068], [9.568, 2.001, 3.286], [3.57, 2.632, 3.125], [2.893, 8.263, 8.722], [5.972, 2.169, 0.696], [1.931, 5.843, 2.231], [4.256, 10.78, 3.768], [8.299, 3.379, 8.632], [0.549, 4.638, 10.485], [10.52, 0.073, 1.199], [7.062, 4.788, 6.294], [10.916, 8.216, 5.361], [0.76, 6.005, 7.322], [0.748, 3.361, 3.213], [6.173, 10.652, 6.058], [3.286, 11.063, 6.299], [9.789, 0.897, 9.077], [9.863, 9.645, 10.205], [10.383, 3.592, 5.962], [2.568, 8.111, 5.445], [1.904, 2.315, 5.637], [2.452, 1.17, 8.958], [6.865, 7.374, 0.966], [6.129, 4.49, 9.852], [10.4, 5.88, 4.65], [2.09, 9.679, 0.428], [5.479, 2.357, 8.6], [4.746, 10.375, 9.189], [2.582, 3.909, 8.004], [6.674, 7.243, 9.097], [2.095, 5.279, 4.996], [4.851, 2.213, 5.842], [6.634, 1.836, 3.665], [4.922, 9.547, 1.315], [10.013, 4.786, 2.079], [10.522, 8.104, 7.961], [8.208, 7.291, 3.349], [5.858, 8.175, 4.28], [4.307, 4.638, 1.646], [4.844, 5.666, 7.842], [9.385, 7.06, 10.94]], "Sn": [[3.169, 10.3, 2.1], [0.287, 1.473, 2.401], [7.098, 2.672, 10.053], [0.756, 4.439, 1.39], [4.06, 2.684, 1.146], [7.149, 8.993, 6.714], [8.973, 0.328, 10.884], [9.992, 3.983, 4.038], [9.995, 6.65, 6.496], [9.513, 2.286, 7.43], [10.046, 10.136, 8.102], [1.289, 4.147, 6.494], [3.398, 1.333, 4.657], [4.365, 3.988, 8.762], [9.441, 8.753, 4.051], [4.692, 7.455, 8.717], [6.492, 3.241, 5.176]]}}, "structure_relaxed_by_dft": {"cubic_cell_side_angstrom": 11.05, "positions_angstrom": {"In": [[1.3, 7.203, 3.964], [5.014, 0.662, 7.488], [10.804, 6.319, 9.492], [5.616, 11.002, 10.992], [2.705, 7.371, 0.806], [1.401, 0.93, 7.116], [5.678, 5.672, 0.537], [4.289, 9.223, 5.236], [6.798, 6.248, 4.693], [7.914, 8.38, 10.263], [1.522, 2.86, 9.716], [1.5, 8.155, 7.159], [0.042, 9.055, 0.723], [2.662, 10.25, 9.55], [6.596, 8.907, 2.396], [7.648, 2.825, 2.19], [3.449, 4.681, 3.581], [8.602, 6.189, 1.578], [7.329, 5.378, 8.224], [7.898, 0.466, 4.732]], "O": [[8.616, 2.232, 0.415], [7.975, 4.214, 3.931], [3.438, 3.51, 10.427], [4.24, 6.833, 10.616], [8.068, 9.522, 8.355], [7.527, 10.009, 0.555], [8.756, 9.772, 5.699], [8.029, 7.24, 6.167], [7.922, 2.012, 6.149], [1.33, 2.511, 0.864], [5.391, 4.771, 4.24], [2.73, 8.35, 2.672], [9.351, 5.681, 8.098], [8.207, 10.102, 3.176], [7.18, 0.711, 9.761], [10.812, 8.309, 2.644], [0.347, 2.808, 7.992], [1.768, 0.372, 3.199], [3.674, 0.744, 0.757], [0.904, 7.355, 10.889], [5.256, 8.348, 6.965], [7.319, 4.599, 1.176], [10.369, 0.564, 6.623], [1.042, 10.088, 8.055], [9.565, 1.961, 3.325], [3.578, 2.611, 3.118], [2.864, 8.252, 8.724], [5.925, 2.174, 0.702], [1.904, 5.851, 2.235], [4.265, 10.768, 3.751], [8.294, 3.376, 8.653], [0.557, 4.615, 10.455], [10.532, 0.113, 1.173], [6.955, 4.794, 6.325], [10.917, 8.203, 5.351], [0.792, 6.002, 7.303], [0.757, 3.364, 3.205], [6.191, 10.657, 6.043], [3.285, 11.036, 6.291], [9.791, 0.888, 9.078], [9.832, 9.604, 10.203], [10.362, 3.603, 5.961], [2.577, 8.109, 5.437], [1.88, 2.303, 5.595], [2.475, 1.16, 8.93], [6.846, 7.362, 0.977], [6.119, 4.51, 9.825], [10.406, 5.869, 4.623], [2.092, 9.657, 0.422], [5.474, 2.355, 8.593], [4.753, 10.316, 9.169], [2.6, 3.832, 7.937], [6.662, 7.247, 9.056], [2.109, 5.278, 4.986], [4.828, 2.227, 5.851], [6.628, 1.814, 3.688], [4.912, 9.529, 1.305], [9.988, 4.753, 2.06], [10.49, 8.08, 7.949], [8.203, 7.266, 3.351], [5.842, 8.154, 4.256], [4.233, 4.643, 1.618], [4.733, 5.707, 7.821], [9.283, 6.927, 10.832]], "Sn": [[3.17, 10.278, 2.096], [0.309, 1.481, 2.406], [7.069, 2.681, 10.055], [0.763, 4.448, 1.378], [3.994, 2.676, 1.122], [7.14, 8.987, 6.702], [8.951, 0.329, 10.868], [9.978, 3.97, 4.031], [9.993, 6.631, 6.466], [9.501, 2.296, 7.443], [10.02, 10.112, 8.085], [1.295, 4.143, 6.468], [3.403, 1.329, 4.658], [4.37, 4.0, 8.71], [9.43, 8.724, 4.042], [4.68, 7.482, 8.702], [6.475, 3.235, 5.186]]}}, "run_times": ["melt and quench on the learned potential PET-MAD-S 1.6, 5 runs (96 to 104 atoms): 7,774 to 12,470 s each on 4 vCPUs (AMD EPYC, Intel Xeon).", "r²SCAN response to a field in our DFT code, 4 runs (101 to 104 atoms): 29 to 35 s each on one H100."]}